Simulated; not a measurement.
{"formula": "Na5Nd4Si4O16F", "space_group": "I-4", "property": "point defect", "of": {"defect": "Mg on Na's site", "site": ["Na", "8g", 0.0887, 0.3944, 0.4849]}, "method": {"name": "HSE06 supercell at one k-point, with the atoms held where r²SCAN left them after a search in PBEsol, and corrected for its size", "program": "VASP 6.6.1, with our DFT code for the band gap and the permittivities, and pydefect 0.10.1 for the correction"}, "notes": ["Charges from +1 to −1 were calculated, in a supercell of 90 atoms whose images lie 11.8 Å apart. There, at one mean-value k-point, away from Γ, VASP relaxed twelve defect structures with PBEsol, and then, with r²SCAN, the best at each charge that the defect held. A relaxation stops, often at its first step in the second functional, once it is predicted to gain under 4 meV more in the first or 8 meV in the second, and that gain is counted. One that runs out of steps may have up to 50 meV left. The size correction (after Kumagai and Oba) uses a static permittivity of 10.3 to 16.3 by axis. Of two sites it is on the one that is lowest at a charge of +1, by 0.21 eV in PBEsol. Its other charges were started only there, and on another site its levels may differ.", "This Mg has its usual valence at a charge of +1, so at −1 the last electrons may be trapped on the host's atoms beside it, or lie in its own 3s shell. Only the nearest neighbours are listed, so longer bonds may be left out.", "The remaining notes are on the crystal's structure and ground state.", "Nd is calculated as trivalent, with its 4f electrons held in the core, so their moment and levels are left out. Its PAW file is pslibrary's, regenerated with an added f projector that was set by agreement with VASP.", "The gap in r²SCAN is usually too narrow, but the 4f levels that are left out, above all Pr's and Tb's, can really lie inside a wide gap, and make the real one narrower still."], "caution": "Some of these results are doubtful; see the notes after them.", "structure": {"cell": {"a": 11.922, "c": 5.483}, "sites": [["Na", "2a", 0, 0, 0], ["Na", "8g", 0.0887, 0.3944, 0.4849], ["Nd", "8g", 0.1171, 0.8159, 0.4788], ["Si", "8g", 0.1016, 0.2476, 0.9905], ["O", "8g", 0.0362, 0.2155, 0.7396], ["O", "8g", 0.0464, 0.184, 0.2231], ["O", "8g", 0.106, 0.3835, 0.0293], ["O", "8g", 0.2021, 0.7697, 0.0532], ["F", "2b", 0, 0, 0.5]], "relaxed_in": "r²SCAN", "starting_structure": "a calculated one from the Materials Project"}, "values": {"host_band_gap_eV": 6.32, "stable_charges": null, "transition_levels": [{"charges": "+1/-1", "above_valence_band_eV": null, "below_conduction_band_eV": null}]}, "ground_state": {"method": "r²SCAN", "program": "our DFT code", "energy_above_hull_meV_per_atom": 0, "magnetic_order_without_4f_moments": "none"}, "notes_on_the_results": {"notes": ["VASP then ran HSE06 on three of the defect's structures and on the perfect cell, with the atoms held. Those are the states that were stable in r²SCAN or might become so, and the hybrid hasn't tested any other charge. The valence-band top is the perfect cell's highest level, moved by r²SCAN's step from its k-point to the true top, and the gap of 6.3 eV is HSE06's by our DFT code. The 4f electrons of Nd are held in the core, so any band edge, level or trapping that they would bring is left out.", "As the Fermi level rises through the gap, the defect's charge seems to go from +1 to −1. (+1/−1) isn't settled: at a charge of 0, the study in r²SCAN, with self-interaction taken out, traps its electron, and the hybrid binds it less than that study does, and by under 0.6 eV if at all, on a structure from that study. Whatever that state's energy, the charges +1 and −1 cross 5.89 eV above the valence-band top and 0.44 eV below the conduction-band bottom, so the donor level is at least that deep. The charge of −1 may not be stable at all, since the state at a charge of 0 may lie lower.", "Counting from the valence-band top, the study from r²SCAN's energies, in the same gap, has (+1/0) at 5.33 eV. That study's energy at a charge of 0 isn't plain r²SCAN's, whose self-interaction tends to spread a carrier. The trapped electron's energy is taken from its orbital, as calculated in the same structure without that carrier. Not all of that study's levels are settled.", "At a charge of +1, it has 6 O at 2.06 to 2.94 Å, where Na had 6 O at 2.45 to 2.93 Å. At a charge of −1, it has 3 O at 2.10 to 2.94 Å, where Na had 6 O at 2.45 to 2.93 Å (of which 3 O are now 2.92 to 3.13 Å away), and lies 0.5 Å off the site.", "With self-interaction taken out, the study in r²SCAN traps an electron 0.99 eV from the conduction-band bottom, at a charge of 0. Methods can differ by half an eV or more on such a carrier, even on one structure.", "These further numbers aren't settled. A state at a charge of 0 isn't counted, since a carrier is bound less than in r²SCAN with its self-interaction taken out. If it is counted, then by HSE06's own states, at +1, 0 and −1, the metastable (+1/0) lies 0.42 eV below the conduction-band bottom.", "No starting structure put a second electron into the first one's distortion, so a state with two may lie lower than any here, which would deepen its level or add one.", "HSE06 often makes so wide a gap too narrow, by a few tenths of an eV or, in the widest, by over 2 eV, so levels may lie further from one edge or both than is given, and one just inside the true gap may be missed."], "on_the_method": {"known_error": "Twenty donors' levels were 0.13 eV from measured ones on average, but the eight deeper than 0.1 eV were 0.3 off and the worst 1.2."}}, "run_times": {"this_property": ["Our DFT code, r²SCAN single point (30 atoms, 24 k-points): 17 s on 4 vCPUs (AMD EPYC).", "Our DFT code, HSE06 single point with band energies (30 atoms, 24 k-points, bands at 1 k-point): 2.0 min on 16 vCPUs (AMD EPYC).", "Our DFT code, r²SCAN single point with band energies (30 atoms, 81 k-points, bands at 4 k-points): 13 s on 16 vCPUs (AMD EPYC).", "Our DFT code, r²SCAN DFPT Γ-point phonons, permittivity and Born charges with their ground state (30 atoms, 24 k-points): 16 min on 16 vCPUs (AMD EPYC).", "pydefect, finite-size charge corrections, 18 runs: 2 to 4 s each on 4 vCPUs, summing to 44 s.", "Its runs, timed or not, include those on the perfect crystal, and the semilocal search for the defect's structures."]}}